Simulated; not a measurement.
{"formula": "Li2RuCdH6", "space_group": "Cm", "property": "spin–orbit splittings at the band edges", "method": {"name": "r²SCAN with spin–orbit coupling", "program": "dft", "known_error": "In our tests on 11 semiconductors with no atom heavier than tellurium, r²SCAN's split-off energies were typically 5% under the measured ones (in Carrier and Wei, arXiv:cond-mat/0403409), while its gaps are usually too narrow, and its spin splittings have had only one test against measurement (Sakano et al., arXiv:1205.3005)."}, "notes": ["The bands, and so the gap, were made self-consistent with spin–orbit coupling, with no atom moved.", "Coordinates of k are in the reciprocal axes of the conventional cell.", "The remaining notes are on the crystal's structure and ground state.", "The gap in r²SCAN is typically 20 to 30% too narrow, by our tests."], "values": {"r²SCAN_gap_without_the_coupling_eV": 2.81, "r²SCAN_gap_with_the_coupling_eV": 2.8, "valence_top_at": "Γ", "conduction_bottom_at": "near k = (1, 0.02, −0.5)", "valence_spin_splitting_meV": 0, "valence_spin_splitting_coefficient_α_eV_Å": "under 0.05", "conduction_spin_splitting_meV": 2, "conduction_spin_splitting_coefficient_α_eV_Å": 0.07}, "structure": {"cell": {"a": 6.802, "b": 7.788, "c": 5.23, "beta": 104.77}, "sites": [["Li", "4b", 0, 0.2472, 0], ["Ru", "2a", 0.2514, 0, 0.9943], ["Cd", "2a", 0.2868, 0, 0.5062], ["H", "2a", 0.0101, 0, 0.0269], ["H", "2a", 0.5004, 0, 0.9885], ["H", "4b", 0.1738, 0.1586, 0.768], ["H", "4b", 0.3019, 0.1736, 0.1995]], "relaxed_in": "r²SCAN", "starting_structure": "a calculated one from the Alexandria database"}, "ground_state": {"method": "r²SCAN", "program": "dft", "energy_above_hull_meV_per_atom": 15, "magnetic_order": "none"}, "notes_on_the_results": {"notes": ["Without the coupling, neither edge is a threefold level that lies clear of the other bands, so no split-off energy is given.", "Spins at the valence edge: the band's two branches lie within 1 meV of each other. Near Γ they have no splitting that is linear in k, or one with a coefficient under 0.05 eV Å. The fit gives about 0.037, which is too small to be resolved here.", "Spins at the conduction edge: the band's two branches lie 2.4 meV apart. The edge lies 0.017 Å⁻¹ from the zone-boundary point k = (1, 0, −0.5), where time reversal makes them meet, and under 1 meV lower than the band there. Near that point they part by 2αk, with a linear coefficient α of 0.07 eV Å along [0 1 0] and next to nothing across it. The spins keep mostly to one axis, along [1 0 −3]. Their component along it makes up 92% of their squared length, with each direction of k weighted by its splitting squared. Rashba's pattern makes up 76% of the spins' squared length, with the same weights.", "The remaining notes are on the crystal's structure and ground state.", "The crystal's relaxation began in space group P1 with 10 atoms in the primitive cell, and ended within 0.03 Å of the higher symmetry of space group Cm."]}, "run_times": {"this_property": ["r²SCAN+SOC single point with band energies (10 atoms, 75 k-points, with a search for the band edges over many further k-points): 18 s on 16 vCPUs (Intel Xeon)."]}}